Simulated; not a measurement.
{"formula": "CaY2Zn6", "space_group": "P6/mmm", "property": "electric field gradients and quadrupole couplings", "method": {"name": "r²SCAN", "program": "dft", "known_error": "In our tests on 74 crystals, 83 quadrupole couplings of various elements lay typically 10% from the measured ones, and within 25% four times in five, though small ones can be far off."}, "notes": ["The gradients are for atoms at rest. Vzz is the tensor's principal value of largest size. A coupling is the size of eQVzz/h, for the isotope's tabulated quadrupole moment Q (Stone, IAEA, INDC(NDS)-0833, 2021)."], "caution": "Some of these results are doubtful; see the notes after them.", "structure": {"cell": {"a": 7.695, "c": 3.555}, "sites": [["Ca", "1a", 0, 0, 0], ["Y", "2c", "1/3", "2/3", 0], ["Zn", "6k", 0.3346, 0, 0.5]], "relaxed_in": "r²SCAN", "starting_structure": "a calculated one from the Alexandria database"}, "values": {"sites": {"Ca": {"Vzz_1e21_V_per_m2": -0.35, "asymmetry": 0.0, "isotope": "43Ca", "quadrupole_coupling_size_MHz": 0.346, "highest_NQR_line_MHz": 0.074}, "Y": {"Vzz_1e21_V_per_m2": -2.47, "asymmetry": 0.0}, "Zn": {"Vzz_1e21_V_per_m2": 8.04, "asymmetry": 0.29, "Vzz_axis": "along c", "isotope": "67Zn", "quadrupole_coupling_size_MHz": 23.7, "highest_NQR_line_MHz": 7.0}}}, "ground_state": {"method": "r²SCAN", "program": "dft", "energy_above_hull_meV_per_atom": 24, "magnetic_order": "none"}, "notes_on_the_results": {"notes": ["At Ca and Y, a coarser mesh of k-points may change the gradient by up to a quarter, or by 0.04 × 10²¹ V/m² where it is small."]}, "run_times": {"this_property": ["r²SCAN single point with electric field gradients (9 atoms, 2,783 k-points): 14 s on 16 vCPUs (AMD EPYC).", "r²SCAN single point with electric field gradients (9 atoms, 1,458 k-points): 26 s on 4 vCPUs (AMD EPYC).", "Together these used 5.5 vCPU-minutes."]}}